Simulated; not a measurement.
{"material": "amorphous Sn₄₄In₃₉Ga₁₇ oxide", "family": "amorphous oxide semiconductors", "design": {"base": "Sn", "second": "In", "second_percent": 39, "third": "Ga", "third_percent": 17, "fourth": null, "fourth_percent": 0}, "nominal_atomic_percent": {"Ga": 6.25, "In": 14.34, "O": 63.24, "Sn": 16.18}, "method": "One cell of this glass, which learned potentials quenched from the melt and DFT then relaxed. One cell's values scatter about the glass's. Springs kept the hot anions from pairing. So fast a quench leaves more disorder than a real glass has, and the composition may really crystallise or unmix. VASP then calculated the cells in r²SCAN+rVV10 at one k-point, without spin. A cell counts as relaxed if no force is over 0.15 eV/Å. A learned potential proposes how the ions follow a strain or a field, and directions in which it slides are pinned. That can leave one cell's modulus a fifth too high. The moduli are Voigt's averages, an upper bound. Neighbours are counted within 1.32 times the cation's usual distance to its three nearest anions, and their means are over the cations. The mean bond length averages each kind of bond's median. The formation energy is from the elements' crystals and molecules, whose runs had their own cutoff and k-meshes, with no correction. The electrons' responses are plain r²SCAN's. ε∞ is from our DFT code, by perturbation theory on a 3×3×3 mesh, with the cells as VASP had relaxed them. The ions' part of κ is VASP's, with Born charges from a finite field at one k-point. The spectrum is VASP's, of independent electrons on a 3×3×3 mesh, with the empty bands raised by HSE06's shift. Tauc's line is fitted where α is 30,000 to 200,000 per cm, and no gap is given where it ends well below the cells' lowest transitions. The index is at 633 nm, from our DFT code's ε∞, with that spectrum's dispersion.", "check_against_measurements": {"summary": "Against measurements on dense films and bulk glasses of oxides and oxynitrides, this method's mean error, and its root-mean-square error in a change, were: density 1% low and 5% (45 cases); Young's modulus 18% low and 21% (29 cases); index 1% high and 3% (34 cases); dielectric constant κ 3% low and 37% (76 cases); Tauc gap 13% low and 23% (31 cases, and 1 with no value). Over amorphous materials of all sorts, they were 1% high and 2% for 50 bond lengths, and 1% high and 13% for 53 coordination numbers. No formation energy or thermal conductivity was compared. Those cases had ε∞ from VASP's finite field at one k-point, so the index and κ with our DFT code's ε∞ haven't been compared with measurements.", "properties": {"density": {"bar": "met", "least_change_taken_as_resolved": "12%"}, "Young's modulus": {"bar": "missed, with an error in a change of 21% (23% among films), against a bar of 11% and 64% for predicting no change", "least_change_taken_as_resolved": "26%"}, "refractive index": {"bar": "missed, with an error in a change of 4.1% among films, against a bar of 3.5% and 19% for predicting no change", "least_change_taken_as_resolved": "7%"}, "dielectric constant κ": {"bar": "missed, with an error in a change of 37% (45% among films), against a bar of 15% and 90% for predicting no change", "least_change_taken_as_resolved": "57%"}, "mean bond length": {"bar": "missed, with an error in a change of 2.7% among films, against a bar of 2% and 22% for predicting no change", "least_change_taken_as_resolved": "4%"}, "mean coordination number": {"bar": "missed, with an error in a change of 13% (15% among films), against a bar of 10% and 69% for predicting no change", "least_change_taken_as_resolved": "17%"}}}, "atoms_in_the_cell": {"Ga": 6, "In": 14, "O": 62, "Sn": 16}, "density_g_per_cm3": 6.332, "youngs_modulus_gpa": 118.465, "mean_coordination": 5.639, "mean_bond_length_angstrom": 2.08, "formation_energy_ev_per_atom": -1.805, "static_dielectric_constant": 13.784, "refractive_index": 2.08, "bulk_modulus_gpa": 97.146, "shear_modulus_gpa": 45.677, "electronic_dielectric_constant": 4.119, "hse06_gap_between_levels_at_gamma_ev": 2.234, "failures": [], "structure_from_the_learned_potential": {"cubic_cell_side_angstrom": 10.9, "positions_angstrom": {"Ga": [[0.515, 4.212, 6.664], [3.395, 2.058, 0.434], [4.242, 9.1, 0.393], [2.099, 2.819, 8.855], [1.873, 8.139, 7.795], [6.378, 9.959, 9.139]], "In": [[8.283, 1.737, 8.146], [9.014, 1.431, 2.137], [7.629, 7.449, 10.822], [8.343, 4.245, 0.03], [3.292, 5.363, 0.528], [4.813, 7.015, 8.741], [4.182, 7.345, 2.953], [3.862, 1.277, 3.53], [0.553, 6.092, 3.043], [6.772, 2.037, 5.385], [3.905, 3.459, 5.934], [3.314, 10.807, 8.735], [10.881, 5.64, 9.412], [8.132, 5.087, 7.664]], "O": [[8.053, 8.512, 1.69], [7.26, 0.226, 1.87], [0.042, 2.591, 5.862], [1.972, 1.744, 1.792], [9.49, 8.873, 6.715], [6.061, 5.553, 7.663], [7.505, 5.729, 1.211], [1.733, 4.793, 2.035], [2.332, 9.804, 1.06], [0.314, 7.919, 8.817], [10.224, 5.603, 7.349], [10.453, 10.697, 2.169], [10.159, 7.494, 3.913], [7.552, 2.679, 1.112], [7.318, 0.654, 9.676], [5.176, 10.623, 7.798], [1.063, 7.466, 6.182], [8.043, 6.454, 6.034], [0.115, 9.802, 10.394], [10.178, 3.136, 2.763], [5.833, 10.428, 4.584], [5.638, 2.724, 7.07], [1.71, 6.299, 10.278], [0.564, 3.74, 8.492], [5.74, 8.226, 7.104], [8.541, 9.62, 4.046], [5.758, 8.247, 10.146], [8.077, 8.984, 9.353], [4.999, 10.624, 10.482], [10.488, 5.155, 4.833], [5.183, 2.664, 4.328], [4.597, 5.43, 5.304], [7.593, 0.489, 6.582], [3.002, 8.793, 9.587], [4.628, 1.454, 1.658], [3.141, 6.813, 7.591], [3.196, 10.835, 4.952], [3.473, 3.804, 8.101], [8.419, 3.281, 6.513], [4.236, 7.972, 5.048], [4.972, 2.473, 10.261], [2.315, 6.884, 3.722], [10.484, 1.795, 0.405], [10.346, 4.6, 0.276], [6.379, 7.04, 3.759], [2.293, 1.115, 10.085], [2.363, 3.532, 10.73], [2.097, 4.687, 5.941], [3.356, 7.47, 0.972], [9.92, 0.386, 7.845], [7.505, 3.527, 9.104], [2.512, 2.421, 4.653], [0.111, 7.643, 1.452], [2.288, 1.444, 7.522], [5.098, 9.045, 2.099], [4.686, 5.351, 2.24], [0.194, 10.691, 5.086], [8.668, 6.031, 9.592], [2.665, 9.638, 7.1], [7.6, 4.091, 4.051], [4.918, 5.356, 10.057], [8.656, 1.505, 4.325]], "Sn": [[0.928, 0.308, 0.702], [9.822, 8.879, 2.559], [9.469, 3.398, 4.651], [9.999, 7.06, 5.866], [6.772, 9.55, 3.035], [5.355, 3.802, 8.761], [9.882, 9.473, 8.69], [9.232, 10.698, 5.684], [6.055, 6.747, 5.789], [0.669, 3.327, 1.252], [6.54, 5.177, 2.851], [1.503, 8.188, 0.039], [2.797, 6.497, 5.608], [1.545, 1.046, 5.716], [4.54, 9.716, 6.04], [6.252, 1.253, 0.418]]}}, "structure_relaxed_by_dft": {"cubic_cell_side_angstrom": 10.885, "positions_angstrom": {"Ga": [[0.492, 4.205, 6.637], [3.4, 2.053, 0.415], [4.246, 9.1, 0.404], [2.084, 2.824, 8.84], [1.873, 8.14, 7.791], [6.377, 9.949, 9.102]], "In": [[8.321, 1.751, 8.14], [8.993, 1.418, 2.135], [7.615, 7.442, 10.804], [8.332, 4.246, 0.04], [3.29, 5.349, 0.528], [4.802, 7.01, 8.74], [4.163, 7.341, 2.951], [3.799, 1.321, 3.483], [0.546, 6.058, 3.044], [6.729, 1.966, 5.38], [3.89, 3.462, 5.92], [3.311, 10.799, 8.721], [10.863, 5.634, 9.403], [8.12, 5.079, 7.652]], "O": [[8.052, 8.49, 1.689], [7.249, 0.207, 1.855], [0.027, 2.558, 5.854], [1.98, 1.73, 1.804], [9.474, 8.864, 6.713], [6.051, 5.556, 7.652], [7.473, 5.728, 1.211], [1.749, 4.773, 2.045], [2.342, 9.785, 1.065], [0.3, 7.898, 8.805], [10.206, 5.61, 7.345], [10.442, 10.676, 2.171], [10.132, 7.46, 3.905], [7.544, 2.672, 1.109], [7.329, 0.655, 9.651], [5.164, 10.621, 7.774], [1.058, 7.47, 6.167], [8.032, 6.453, 6.019], [0.116, 9.781, 10.388], [10.161, 3.122, 2.766], [5.87, 10.418, 4.606], [5.628, 2.727, 7.045], [1.712, 6.284, 10.262], [0.53, 3.724, 8.482], [5.733, 8.231, 7.095], [8.542, 9.596, 4.047], [5.748, 8.242, 10.136], [8.072, 8.969, 9.337], [4.985, 10.622, 10.451], [10.473, 5.126, 4.84], [5.161, 2.647, 4.319], [4.595, 5.429, 5.292], [7.598, 0.474, 6.612], [2.98, 8.779, 9.553], [4.638, 1.459, 1.644], [3.139, 6.803, 7.58], [3.197, 10.833, 4.914], [3.467, 3.805, 8.091], [8.416, 3.279, 6.511], [4.22, 7.974, 5.039], [4.973, 2.464, 10.221], [2.298, 6.874, 3.713], [10.477, 1.788, 0.405], [10.335, 4.6, 0.295], [6.378, 7.051, 3.754], [2.278, 1.102, 10.072], [2.352, 3.526, 10.713], [2.091, 4.689, 5.942], [3.363, 7.455, 0.961], [9.955, 0.391, 7.846], [7.501, 3.522, 9.096], [2.474, 2.439, 4.642], [0.122, 7.626, 1.45], [2.296, 1.45, 7.502], [5.085, 9.047, 2.114], [4.668, 5.339, 2.246], [0.197, 10.66, 5.063], [8.654, 6.025, 9.584], [2.658, 9.644, 7.072], [7.586, 4.089, 4.044], [4.919, 5.346, 10.05], [8.624, 1.484, 4.319]], "Sn": [[0.933, 0.297, 0.711], [9.818, 8.855, 2.56], [9.437, 3.376, 4.648], [9.981, 7.058, 5.863], [6.771, 9.525, 3.039], [5.355, 3.8, 8.739], [9.873, 9.465, 8.684], [9.222, 10.676, 5.675], [6.048, 6.745, 5.791], [0.669, 3.319, 1.261], [6.521, 5.181, 2.858], [1.509, 8.169, 0.043], [2.787, 6.496, 5.599], [1.542, 1.035, 5.704], [4.532, 9.72, 6.016], [6.256, 1.248, 0.401]]}}, "run_times": ["melt and quench on the learned potential PET-MAD-S 1.6, 6 runs (98 to 103 atoms): 2,195 to 6,760 s each on 16 vCPUs (AMD EPYC, Intel Xeon).", "r²SCAN response to a field in our DFT code, 4 runs (98 to 103 atoms): 27 to 32 s each on one H100."]}